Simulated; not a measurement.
{"film": "amorphous In–Ga–Zn oxide (In:Ga:Zn = 1:3:6)", "defect": "an oxygen vacancy", "method": "Plane-wave PAW DFT in VASP 6.6.1, with the potentials In_d, Ga_d_GW, Zn, O and H, at 450 eV, in a periodic amorphous cell of about 72 metal atoms, made self-consistent at the one k-point (¼, ¼, ¼). Each run begins with a rough one in PBEsol, which in a charged cell gives a BRMIX warning, as it starts from neutral atoms. Every run is a single point at a structure that r²SCAN relaxed in our DFT code, in a cell that a learned potential had quenched. A defect's structure is a minimum from a search about one site. It needn't be the lowest there, nor its charge the stable one. The cell has one defect for about 100 O, and a uniform background cancels any charge. Its O are matched to the perfect film's by the least movement, which also names any vacant site, and a distance from the defect is from the nearest of that site and its H. r²SCAN and LAK are meta-GGAs, and HSE06 is a screened hybrid. A hyperfine coupling, as ESR or ENDOR sees it, is between the cell's one unpaired electron and a nucleus, with the atoms at rest, scalar relativity and no spin–orbit coupling. It has an isotropic (Fermi contact) part and a dipolar one, and its principal values include both. The core's polarisation is included for O, and left out for the metals. The nuclear g-factors are 5.586 for ¹H, −0.758 for ¹⁷O, 1.231 for ¹¹⁵In, 1.344 for ⁶⁹Ga and 0.350 for ⁶⁷Zn, from PySCF's table. An atom's spin is that within its own sphere, so the atoms' spins add up to less than one, and H's small sphere holds only about 37% of a neutral H atom's. The spread is the share of the atoms over which the spin lies, by the participation ratio of their spins' sizes. The pattern's standard deviation is that in field of all the ESR lines together, resolved splittings included, from the couplings of all the cell's In, Ga and H, taken as those isotopes, over all directions, at a g of 2 and in a much greater field. It isn't one line's width, and where one nucleus gives most of it, ESR may see separate lines. In, Ga and Zn count as bonded to O within 2.65, 2.35 and 2.5 Å, and to H within 2.45, 2.2 and 2.25, and H to O within 1.3.", "film's_making": "The film is modelled by 8 cubic, periodic and stoichiometric cells of 154 atoms, with no surface and no hydrogen of their own. A learned potential cooled each from a melt, at 10 K/ps from 1,900 to 700 K, at no pressure. r²SCAN relaxed the cells to zero pressure, though a cube keeps a shear stress of about 1 GPa, and aged them: it put a vacancy (neutral, and +2) or a proton at each O, or a hydride beside each metal atom, relaxed, undid that and relaxed again, and kept any form that was over 0.04 eV lower with no O–O or metal–metal bond. A wider search can still find lower ones. A sputtered or ALD film isn't made so, and its structure may differ.", "known_errors": "Such a form is almost never the stable one, and many sites have none. Of about 2,100, 99% lay over the mean of the two neighbouring charges in HSE06, and a neutral H atom by 1.7 to 3.2 eV. In eight small radicals in r²SCAN, each element's largest principal values were on average within 3% of those of PySCF with all electrons. In another, whose spin lies in a p orbital of O, r²SCAN's isotropic part there was 50% too large, and HSE06's 4%. At a Zn with spin in its d shell, the core's term that is left out can exceed the isotropic coupling. In six defects' cells in r²SCAN, four k-points moved the largest isotropic coupling by at most 3%, though in three the gap closed, so a larger cell, which wasn't tried, might not hold the electron so. LAK's and HSE06's values are at r²SCAN's structure, and would differ at their own. No second code has repeated a film.", "lab_check": "Against the largest principal values at ten nuclei, of interstitial Zn in ZnSe, H in CaF₂, muonium in MgO and the radicals ZnH, GaO and InO, HSE06's median miss was 5%, with eight within 30%, which passes our bars of 15% and three quarters. r²SCAN's was 5%, and LAK's 6%. But the only Ga and In among them, in GaO and InO, were 46 and 68% too small in HSE06, 30 and 44% in r²SCAN, and 10 and 12% in LAK. We found no measured coupling of a vacancy, or in a film.", "series": "Hyperfine couplings: oxygen vacancies in amorphous In–Ga–Zn oxide (In:Ga:Zn = 1:3:6)", "cell": {"name": "cell 7, site 102", "atoms_with_no_defect": "In7 Ga21 Zn42 O84", "side_Å": 12.59, "film's_density_g/cm³": 5.44}, "charge": "+1", "metals_about_the_vacant_site_in_the_perfect_film": "GaZn3", "atoms_within_4_Å_of_the_defect_or_described_below,_by_their_numbers_in_this_cell,_xyz_in_Å": "the vacant site: 0.00 0.00 0.00; Zn 49: -1.25 1.00 0.69; Zn 28: -0.26 0.41 -1.97; O 82: 1.38 1.51 -0.85; Zn 51: 2.30 1.02 0.74; Ga 24: 0.02 -2.46 1.06; O 72: 1.15 -2.63 -0.35; O 137: -1.33 -1.28 -2.34; O 78: -0.86 2.86 0.61; O 127: 0.74 -1.61 2.50; O 124: -1.71 -2.54 0.42; O 107: -2.30 0.81 2.23; Ga 9: -2.53 -2.02 -1.14; O 132: 3.32 -0.66 0.65; Zn 40: 0.96 3.31 -0.29; Zn 68: 2.85 -1.79 -0.82; O 136: -1.31 1.94 -2.81; O 120: 1.12 0.67 -3.45; Zn 57: 2.65 1.31 -2.37; O 88: 2.50 1.00 2.71; Zn 34: -1.57 3.25 -1.42; Ga 27: -0.80 -2.21 -3.87; Zn 66: -1.94 1.94 3.77", "electrons": "one more than O²⁻, OH⁻, H⁻ and H₂ need", "spin's_spread": {"r²SCAN": 0.048, "LAK": 0.046, "HSE06": 0.039}, "atom_with_the_most_spin_in_its_sphere": {"r²SCAN": "Zn 49", "LAK": "Zn 49", "HSE06": "Zn 49"}, "nuclei,_which_are_any_H_and_the_atoms_with_the_most_spin_or_contact_density": [{"nucleus": "⁶⁷Zn of atom 49", "neighbours": "O at 1.87 and 1.90 Å; nearest metal Zn at 2.90 Å", "from_the_defect_Å": 1.74, "in_the_perfect_film": "O at 1.84, 1.87 and 1.90 Å; nearest metal Zn at 3.03 Å", "moved_from_there_Å": 0.36, "spin_in_s,_p_and_d": {"r²SCAN": "0.108 0.072 -0.002", "LAK": "0.114 0.076 -0.003", "HSE06": "0.114 0.072 0.001"}, "isotropic_coupling_MHz": {"r²SCAN": 497, "LAK": 503, "HSE06": 509}, "principal_values_MHz": {"r²SCAN": [486, 488, 517], "LAK": [492, 493, 524], "HSE06": [497, 499, 530]}}, {"nucleus": "¹⁷O of atom 78", "neighbours_(and_how_many_O_each_metal_has)": "Zn at 1.90 Å (2 O), Zn at 2.08 Å (4 O), Zn at 2.12 Å (4 O), Zn at 2.18 Å (4 O), Zn at 2.23 Å (5 O)", "from_the_defect_Å": 3.05, "in_the_perfect_film": "Zn at 1.87 Å (3 O), Zn at 2.10 Å (4 O), Zn at 2.13 Å (4 O), Zn at 2.21 Å (4 O), Zn at 2.22 Å (5 O)", "moved_from_there_Å": 0.1, "spin_in_s,_p_and_d": {"r²SCAN": "0.005 0.054 0.000", "LAK": "0.005 0.056 0.000", "HSE06": "0.006 0.051 0.000"}, "isotropic_coupling_MHz": {"r²SCAN": -43.8, "LAK": -45.2, "HSE06": -47.5}, "principal_values_MHz": {"r²SCAN": [-32.5, -33.3, -65.5], "LAK": [-34.5, -35.0, -66.0], "HSE06": [-36.3, -37.4, -68.7]}}, {"nucleus": "⁶⁷Zn of atom 28", "neighbours": "O at 2.03, 2.04, 2.04 and 2.27 Å; nearest metal Zn at 2.89 Å", "from_the_defect_Å": 2.03, "in_the_perfect_film": "O at 1.99, 2.00, 2.03 and 2.05 Å; nearest metal Zn at 2.92 Å", "moved_from_there_Å": 0.2, "spin_in_s,_p_and_d": {"r²SCAN": "0.027 0.021 0.010", "LAK": "0.025 0.021 0.010", "HSE06": "0.030 0.023 0.009"}, "isotropic_coupling_MHz": {"r²SCAN": 122, "LAK": 110, "HSE06": 131}, "principal_values_MHz": {"r²SCAN": [116, 119, 132], "LAK": [103, 106, 120], "HSE06": [125, 127, 142]}}, {"nucleus": "¹⁷O of atom 82", "neighbours_(and_how_many_O_each_metal_has)": "Zn at 1.90 Å (4 O), Zn at 1.94 Å (4 O), Zn at 1.99 Å (4 O), Zn at 2.27 Å (4 O)", "from_the_defect_Å": 2.21, "in_the_perfect_film": "Zn at 1.86 Å (4 O), Zn at 1.89 Å (4 O), Zn at 1.89 Å (4 O)", "moved_from_there_Å": 0.86, "spin_in_s,_p_and_d": {"r²SCAN": "0.008 0.039 0.000", "LAK": "0.007 0.043 0.000", "HSE06": "0.008 0.036 0.000"}, "isotropic_coupling_MHz": {"r²SCAN": -68.2, "LAK": -68.1, "HSE06": -70.7}, "principal_values_MHz": {"r²SCAN": [-60.3, -60.6, -83.8], "LAK": [-60.1, -60.5, -83.6], "HSE06": [-62.9, -63.3, -86.0]}}, {"nucleus": "⁶⁹Ga of atom 27", "neighbours": "O at 1.80, 1.83, 1.88 and 1.90 Å; nearest metal Zn at 3.11 Å", "from_the_defect_Å": 4.53, "in_the_perfect_film": "O at 1.80, 1.82, 1.86 and 1.89 Å; nearest metal Zn at 3.08 Å", "moved_from_there_Å": 0.09, "spin_in_s,_p_and_d": {"r²SCAN": "0.002 0.003 0.001", "LAK": "0.002 0.003 0.001", "HSE06": "0.002 0.003 0.001"}, "isotropic_coupling_MHz": {"r²SCAN": 35.7, "LAK": 32.0, "HSE06": 33.6}, "principal_values_MHz": {"r²SCAN": [33.5, 33.7, 40.0], "LAK": [29.6, 29.8, 36.5], "HSE06": [31.5, 31.6, 37.7]}}, {"nucleus": "⁶⁷Zn of atom 66", "neighbours": "O at 1.93, 1.94, 2.00 and 2.01 Å; nearest metal Zn at 2.95 Å", "from_the_defect_Å": 4.66, "in_the_perfect_film": "O at 1.92, 1.94, 1.97 and 1.99 Å; nearest metal Zn at 2.88 Å", "moved_from_there_Å": 0.12, "spin_in_s,_p_and_d": {"r²SCAN": "0.002 0.001 0.001", "LAK": "0.002 0.002 0.001", "HSE06": "0.001 0.001 0.001"}, "isotropic_coupling_MHz": {"r²SCAN": 7.3, "LAK": 6.8, "HSE06": 6.4}, "principal_values_MHz": {"r²SCAN": [6.9, 6.9, 8.2], "LAK": [6.3, 6.4, 7.8], "HSE06": [6.0, 6.0, 7.1]}}], "ESR_pattern's_standard_deviation_mT": {"whole": {"r²SCAN": 3.4, "LAK": 2.6, "HSE06": 2.7}, "without_the_nucleus_that_adds_most": {"r²SCAN": 2.7, "LAK": 2.1, "HSE06": 2.2}}, "run_times": ["r²SCAN single point with spin, and hyperfine couplings, in VASP (153 atoms): 1,455 s on 16 vCPUs (AMD EPYC).", "LAK single point with spin, and hyperfine couplings, in VASP (153 atoms): 1,249 s on 16 vCPUs (Intel Xeon).", "HSE06 single point with spin, and hyperfine couplings, in VASP (153 atoms): 4,775 s on 32 vCPUs (AMD EPYC)."]}